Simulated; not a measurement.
{"formula": "V2Zn3", "space_group": "I4/mmm", "property": "optical response and colour of a metal", "method": {"name": "r²SCAN", "program": "dft", "known_error": "In our tests on 21 metals, its reflectance near 633 nm missed the measured one by 4 percentage points in the median, but by 19 to 28 in copper, TiN and AuAl₂, and in an earlier test by 38 in VN."}, "notes": ["The spectrum is that of independent particles, without local fields or spin–orbit coupling. The free electrons' damping isn't calculated, but taken as 0.1 eV. The transitions between bands are smeared by 0.1 eV, and their lifetimes, which would smooth peaks and dips, are left out.", "A reflectance is a flat surface's at normal incidence, and the colour is that of its mirror reflection in daylight. They and ε are means over polarisations. The film is free-standing and has that mean ε, and the sunlight is AM1.5G. The sphere is far smaller than the wavelength, and a value for a range is a mean over photon energy.", "These are the figures of the magnetic order that is given, and can change much with that order. The plasma energy and colour can be far off if the moments are false. Its magnetic order, with its orbitals, has less symmetry than the structure, and so adds to any difference between polarisations. Domains, or warmth, would average that part out.", "The lowest plasmon is taken as the first energy at which ε₁ rises through zero with an ε₂ under 2, or under 5 if that zero is sharp. The strongest peak of energy loss can lie far higher. Over 8 eV ε₁ often grazes zero, so the plasmon can be many eV wide, and another zero could have counted. Its energy hasn't been tested against measurement.", "The remaining notes are on the crystal's structure and ground state.", "r²SCAN can give a metal moments that are too large, or that the real one lacks, and can choose the wrong order.", "r²SCAN's large moments on V made several metals' volumes over 5% too large in our tests."], "caution": "The crystal's structure or ground state is in some doubt; see the notes after the results.", "structure": {"cell": {"a": 2.62, "c": 20.166}, "sites": [["V", "4e", 0, 0, 0.3991], ["Zn", "2a", 0, 0, 0], ["Zn", "4e", 0, 0, 0.2005]], "relaxed_in": "r²SCAN", "starting_structure": "a calculated one from the Alexandria database"}, "values": {"unscreened_plasma_energy_of_free_electrons_eV": 3.66, "polarisation_of_plasmon_and_onset": "across c", "lowest_plasmon_eV": 15.44, "interband_onset_eV": null, "reflectance_percent": {"450 nm": 61, "550 nm": 56, "633 nm": 53, "650 nm": 53}, "permittivity_at_633_nm": {"ε1": 14, "ε2": 26}, "interband_ε2": {"0.5 eV": 30, "0.75 eV": 30, "1 eV": 22, "1.25 eV": 16, "1.5 eV": 19, "2 eV": 26, "3 eV": 21, "5 eV": 7.4}, "colour_CIELAB": {"L*": 79, "a*": 0, "b*": -4, "C*": 5}, "sunlight_absorbed_by_an_opaque_piece_percent": 45, "daylight_through_a_10_nm_film_percent": 15, "width_of_hyperbolic_range_eV": null, "absorption_of_a_small_sphere_in_water_um2_per_um3": {"400 to 700 nm": 8.7, "700 to 1350 nm": 4.4}, "mean_interband_ε2_from_800_to_2500_nm": 23}, "ground_state": {"method": "r²SCAN", "program": "dft", "energy_above_hull_meV_per_atom": 0, "magnetic_order": "antiferromagnetic"}, "notes_on_the_results": {"notes": ["The free electrons' plasma energy is 3.66 eV (4.1 across c and 2.7 along c). The plasmon is given for light polarised across c, where the crystal conducts best. That polarisation's ε₁ first rises through zero at 1.03 eV, but with an ε₂ of 22 that is too damped to count as a plasmon. The lowest zero that is sharp, or has little loss, is the plasmon at 15.44 eV.", "Up to 8 eV, the mean ε₂ of the transitions between bands has a local peak of 30 at 2.5 eV. For light polarised across c, the ε₂ of the transitions between bands is already over 1 at 0.3 eV, the lowest energy that is looked at, so no onset is given. A clear window, in which it stays under 1 just above the plasmon, is looked for only where the plasmon lies under 5 eV.", "At 633 nm, depending on the polarisation, the reflectance runs from 49 to 56%, a contrast of 7 points.", "The absorption of a small sphere of it in water has no strong, clear peak between 0.5 and 5 eV, but rises to 72 μm² per μm³ by 5 eV. The sphere's plasmon needs ε₁ near −3.5 and a small ε₂.", "From 0.39 eV to 1.14 eV, ε₁ is negative for one polarisation and positive for another, and that is the widest of several such stretches. But to count as hyperbolic it has to be larger in size than ε₂ in both, and no such range is 0.05 eV wide. Within that stretch it comes nearest at 0.53 eV, where ε is −27 + 38i across c and 16 + 41i along c.", "The order of its spins splits polarisations that the structure makes alike, so its contrast between polarisations and any hyperbolic range may owe something to that order, and aren't given as values.", "The remaining notes are on the crystal's structure and ground state.", "In its magnetic order, a distortion strains the crystal by up to 0.5%, which is averaged out in the structure that is given."]}, "run_times": {"this_property": ["r²SCAN single point with independent-particle optics (10 atoms, 630 k-points, 315-point k-mesh for the optics, 128 bands, k·p interpolation between the k-points, spin-polarised): 72 s on 16 vCPUs (AMD EPYC)."]}}